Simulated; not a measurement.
{"formula": "CsMo2O2(PO4)(P2O7)", "space_group": "P2/c", "property": "altermagnetism and spin splitting", "method": {"name": "r²SCAN+U (U = 2.7 eV on Mo)", "program": "dft", "known_error": "Its classing of a given order agreed with a second analysis for all 137 antiferromagnets in our tests, so it is as sure as the calculated order and structure."}, "notes": ["The remaining notes are on the crystal's structure and ground state.", "The gap in r²SCAN+U may be too narrow, but a U on Mo or W can also open a gap in a crystal that is really a metal.", "r²SCAN+U can choose the wrong magnetic order, or give one to a crystal that really has none.", "A U can give moments to a compound with one d electron that really has none, as it does the metal SrVO₃, and VO₂, whose ions really pair."], "values": {"is_altermagnet": false, "largest_spin_moment_within_a_sphere_μB": 0.43, "best_other_order_less_best_altermagnet_meV_per_magnetic_atom": -3.6}, "structure": {"cell": {"a": 7.66, "b": 8.481, "c": 9.033, "beta": 101.32}, "sites": [["Cs", "2e", 0, 0.2016, 0.25], ["Mo", "4g", 0.2842, 0.2339, 0.9309], ["P", "2f", 0.5, 0.0462, 0.25], ["P", "4g", 0.3501, 0.4394, 0.6355], ["O", "2f", 0.5, 0.4649, 0.25], ["O", "4g", 0.0784, 0.1601, 0.9146], ["O", "4g", 0.2372, 0.3562, 0.7329], ["O", "4g", 0.2369, 0.4385, 0.0377], ["O", "4g", 0.3735, 0.1513, 0.14], ["O", "4g", 0.384, 0.0516, 0.8342], ["O", "4g", 0.4457, 0.3277, 0.5483]], "relaxed_in": "r²SCAN+U (U = 2.7 eV on Mo)", "starting_structure": "a calculated one from the Materials Project"}, "ground_state": {"method": "r²SCAN+U", "program": "dft", "energy_above_hull_meV_per_atom": 0, "magnetic_order": "antiferromagnetic"}, "notes_on_the_results": {"notes": ["In the calculated order, spins are parallel out to 5.08 Å, and opposed in all of the Mo–Mo pairs at 5.16 Å and in all at 5.59 Å. The real crystal's pattern can be another.", "It isn't an altermagnet, since an inversion takes one spin's atoms to the other's, which makes the two spins' bands the same at every k-point. Of the orders that were searched, the best altermagnet lies 3.6 meV per Mo higher. That compares the best order of each sort on the structure and k-points of the search's rougher runs, and so leaves out what each gains by relaxing."]}}